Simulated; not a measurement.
{"formula": "YInTe2", "space_group": "Amm2", "property": "relaxed structure and formation energy", "method": {"name": "r²SCAN+rVV10", "program": "dft"}, "notes": ["A learned potential took the relaxation's first steps, and DFT finished it. No distortion of lower symmetry was looked for, except any that an order of spins or orbitals brings, so the crystal may be unstable against one.", "The values with spin–orbit coupling rest on a further run, with no atom moved. All the others leave it out.", "The hull is built from a list of measured and predicted phases of these elements, in the same method. Most of those were relaxed by a learned potential and then loosely by DFT, which in a few left the potential's cell as it was.", "In our tests the cohesive energies of 22 transition metals missed by 0.4 eV per atom on average, and a compound carries its elements' errors in proportion.", "A label such as Te1 counts that element's sites, in the structure's order.", "The formation energy is relative to hcp Y (ferromagnetic in r²SCAN+rVV10, unlike the real metal; the moments lower that metal by about 40 meV per Y atom), fcc In and trigonal Te.", "Its two gaps alone don't show whether spin–orbit coupling has inverted the bands."], "caution": "Some of these results are doubtful; see the notes after them.", "values": {"formation_energy_eV_per_atom": -1.125, "energy_above_hull_meV_per_atom": 38, "cohesive_energy_eV_per_atom": 4.12, "band_gap_eV": 0.14, "gap_is_direct": false, "least_direct_gap_eV": 0.23, "density_g_per_cm3": 6.68, "volume_Å3_per_atom": 28.54, "magnetic_order": "none", "formation_energy_with_spin_orbit_eV_per_atom": -1.118, "band_gap_with_spin_orbit_eV": 0.09, "least_direct_gap_with_spin_orbit_eV": 0.12, "dimensions_of_bonding": 3, "is_polar": true, "nearest_neighbours_Å": {"In–Te": 2.84, "Y–In": 3.18}, "neighbours": {"Y": "2 In at 3.18 Å and 7 Te (4 at 3.22, 2 at 3.26 and 1 at 3.46 Å)", "In": "5 Te (1 at 2.84 and 4 at 3.11 Å) and 2 Y at 3.18 Å", "Te1": "4 In at 3.11 Å and 3 Y (2 at 3.26 and 1 at 3.46 Å)", "Te2": "1 In at 2.84 Å and 4 Y at 3.22 Å"}, "lowest_mixture_of_other_formulas": [{"formula": "Y2Te3", "space_group": "Fddd", "share_of_atoms": 0.625, "formation_energy_eV_per_atom": -1.685, "structure_is_from": "the Materials Project"}, {"formula": "In4Te3", "space_group": "Pnnm", "share_of_atoms": 0.292, "formation_energy_eV_per_atom": -0.377, "structure_is_from": "the Materials Project"}, {"formula": "In", "share_of_atoms": 0.083}], "energy_above_that_mixture_meV_per_atom": 38}, "structure": {"cell": {"a": 4.494, "b": 4.295, "c": 11.829}, "sites": [["Y", "2a", 0, 0, 0], ["In", "2b", 0.5, 0, 0.19], ["Te", "2a", 0, 0, 0.7074], ["Te", "2b", 0.5, 0, 0.4301]], "relaxed_in": "r²SCAN+rVV10", "before_relaxation": {"source": "a calculated one from the Alexandria database", "space_group": "Amm2", "cell": {"a": 4.567, "b": 4.312, "c": 11.886}, "sites": [["Y", "2a", 0, 0, 0], ["In", "2b", 0.5, 0, 0.1891], ["Te", "2a", 0, 0, 0.7067], ["Te", "2b", 0.5, 0, 0.4313]]}}, "notes_on_the_results": {"notes": ["With a gap as narrow as this crystal's, r²SCAN+rVV10 can put the wrong valley lowest, as it does in Ge.", "Through its 7 Te, Y shares faces with 2 Y, edges with 2 Y and 6 In, and corners with 8 Y and 4 In. Through its 5 Te, In shares edges with 6 Y and 4 In, and corners with 4 Y and 4 In (In–Te–In 172°).", "Another structure of this formula, one built by analogy with a form of TlYTe₂, in space group R-3m, lies 19 meV per atom below the crystal. That structure has a formation energy of −1.144 eV per atom and 33.3 Å³ per atom, and is listed with 4 atoms in its primitive cell. On its own mesh of k-points, that structure's gap is 0.1 eV in r²SCAN+rVV10 (a full calculation, which looks between those k-points, may find it up to 1 eV narrower, or closed).", "No moments survive from a start with parallel spins.", "The band gap is indirect, from a point near k = (0.5, 0, 0.33) to the zone-boundary point k = (0, 0.5, 0.5). The least direct gap lies at a point near k = (0, 0.46, 0). Here k is in the reciprocal axes of the conventional cell.", "In r²SCAN+rVV10, a gap as narrow as this crystal's is often half the real one, or less."], "on_the_method": {"known_error": "On compounds with a large volume per atom in our tests, it missed measured formation enthalpies by 0.06 eV per atom and volumes by 1.7% on average. Its competing phases and elements may have used any of our builds. Put on one zero, their energies agreed within 0.13 meV per atom in nine of ten, but about one magnetic run in fifty ended in another state."}}, "run_times": {"relaxation_and_ground_state": ["The learned potential PET-MAD, first guess at the structure, which DFT may not use (4 atoms): 9 s on 4 vCPUs (Intel Xeon).", "r²SCAN+rVV10 single point, 6 runs (4 atoms): from 8 s (120 k-points, light settings) to 21 s (576 k-points) on 4 vCPUs (Intel Xeon), summing to 80 s.", "r²SCAN+rVV10 relaxation (4 atoms, 324 k-points, 6 steps): 34 s on 4 vCPUs (Intel Xeon).", "r²SCAN+rVV10 single point with band energies, 3 runs (4 atoms, 200 k-points): from 13 s (bands at 23 k-points) to 19 s (bands at 187 k-points) on 4 vCPUs (Intel Xeon), summing to 46 s.", "r²SCAN+rVV10+SOC single point with band energies (4 atoms, 120 k-points, bands at 11 k-points): 24 s on 4 vCPUs (Intel Xeon).", "r²SCAN+rVV10+SOC single point with band energies (4 atoms, 120 k-points, with a search for the band edges over many further k-points): 18 s on 16 vCPUs (Intel Xeon).", "Together these used 18 vCPU-minutes."]}}